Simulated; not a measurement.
{"formula": "Nb2OF8", "space_group": "P2/c", "property": "point defect", "of": {"defect": "interstitial H"}, "method": {"name": "DD-RSH-CAM supercell at one k-point, with the atoms held where r²SCAN+rVV10 left them after a search in PBEsol, and corrected for its size", "program": "VASP 6.6.1, with our DFT code for the band gap and the permittivities, and pydefect 0.10.1 for the correction"}, "notes": ["Charges from +1 to −1 were calculated, in a supercell of 88 atoms whose images lie 9.9 Å apart. There, at one mean-value k-point, away from Γ, VASP relaxed twelve defect structures with PBEsol, and then, with r²SCAN+rVV10, the best at each charge that the defect held. A relaxation stops, often at its first step in the second functional, once it is predicted to gain under 4 meV more in the first or 8 meV in the second, and that gain is counted. One that runs out of steps may have up to 50 meV left. The size correction (after Kumagai and Oba) uses a static permittivity of 5.1 to 8.0 by axis.", "VASP then ran DD-RSH-CAM on four of the defect's structures and on the perfect cell, with the atoms held. Those are the states that were stable in r²SCAN or might become so, and the hybrid hasn't tested any other charge. The valence-band top is the perfect cell's highest level, moved by r²SCAN's step from its k-point to the true top, and the gap of 9.4 eV is DD-RSH-CAM's by our DFT code. DD-RSH-CAM's share of exact exchange falls from 100% at short range to 40% at long range, which is the inverse of the crystal's electronic permittivity, and is half way between at 0.4 Å. Where a band edge is made of d levels whose shell isn't full, DD-RSH-CAM's gap can be far too wide: by 1 to 3 eV in the monoxides from MnO to NiO (Liu et al., 2020, J. Phys.: Condens. Matter 32, 015502). In our tests it is 0.7 eV too wide in TiO₂, whose shell is empty, and in LiCoO₂, whose cobalt has no moment, it is 6.5 eV where HSE06 gives 4.2.", "Only its likeliest places were calculated, so a lower one may have been missed. Only the nearest neighbours are listed, so longer bonds may be left out.", "The remaining notes are on the crystal's structure and ground state.", "In a wide-gap oxide of Ti, V, Nb, Ta, Mo or W, the gap in r²SCAN+rVV10 is typically 0 to 15% below the measured edge of absorption, by our tests."], "caution": "Some of these results are doubtful; see the notes after them.", "values": {"host_band_gap_eV": 9.44, "stable_charges": [1, 0, -1], "transition_levels": [{"charges": "+1/0", "above_valence_band_eV": 6.7, "below_conduction_band_eV": 2.75}, {"charges": "0/-1", "above_valence_band_eV": 8.38, "below_conduction_band_eV": 1.06}]}, "structure": {"cell": {"a": 8.514, "b": 4.965, "c": 15.336, "beta": 105.94}, "sites": [["Nb", "4g", 0.036, 0.0937, 0.1538], ["Nb", "4g", 0.422, 0.2376, 0.6197], ["O", "4g", 0.2048, 0.06, 0.6277], ["F", "2e", 0, 0.8149, 0.25], ["F", "2f", 0.5, 0.9249, 0.25], ["F", "4g", 0.0197, 0.4261, 0.0987], ["F", "4g", 0.1374, 0.069, 0.9286], ["F", "4g", 0.1485, 0.2335, 0.2775], ["F", "4g", 0.3273, 0.3804, 0.5074], ["F", "4g", 0.3518, 0.5175, 0.682], ["F", "4g", 0.3656, 0.3508, 0.8595], ["F", "4g", 0.4642, 0.105, 0.081]], "relaxed_in": "r²SCAN+rVV10", "starting_structure": "a calculated one from the Materials Project"}, "ground_state": {"method": "r²SCAN+rVV10", "program": "our DFT code", "energy_above_hull_meV_per_atom": 42, "magnetic_order": "none"}, "notes_on_the_results": {"notes": ["As the Fermi level rises through the gap, the defect's charge goes from +1 to 0, then −1. (+1/0) lies 6.70 eV above the valence-band top and 2.75 eV below the conduction-band bottom. (0/−1) lies 8.38 eV above the valence-band top and 1.06 eV below the conduction-band bottom.", "Counting from the valence-band top, the study from r²SCAN+rVV10's energies, in HSE06's gap of 6.4 eV, has (+1/0) at 4.20 eV; (0/−1) unsettled at 6.33 eV. That puts (+1/0) 2.18 eV below HSE06's conduction-band bottom. That study's energy at a charge of 0 isn't plain r²SCAN's, whose self-interaction tends to spread a carrier. The trapped electron's energy is taken from its orbital, as calculated in the same structure without that carrier.", "At a charge of +1, it has 2 F at 1.14 to 1.18 Å. At a charge of 0, with one unpaired electron and 85% of the atoms' spin on one Nb, it has 1 F at 0.99 Å. At a charge of −1, it has 2 Nb at 1.91 Å, 2 F at 2.20 Å and 2 O at 2.28 Å.", "At a charge of +1, DD-RSH-CAM leaves a force of 1.3 eV/Å, net of any in the perfect cell, on an atom, so that state might gain up to some tenths of an eV by relaxing. With self-interaction taken out, the study in r²SCAN traps an electron 2.18 eV from the conduction-band bottom, at a charge of 0. Methods can differ by half an eV or more on such a carrier, even on one structure.", "In the study in r²SCAN, the last electron at a charge of −1 is bound hardly more deeply, if at all, than one that traps itself in the perfect crystal, which gains 0.87 eV with its self-interaction avoided. So it may belong or pass to the host, and that charge may not be stable.", "The remaining notes are on the crystal's structure and ground state.", "The crystal's relaxation moved far from the starting structure."], "on_the_method": {"known_error": "This sort of defect wasn't checked systematically, but donors' levels deeper than 0.1 eV were 0.4 eV from measured ones on average, and anion vacancies' 0.2 eV."}}, "run_times": {"this_property": ["Our DFT code, r²SCAN DFPT permittivity and Born charges with their ground state (44 atoms, 18 k-points, further k-points of its own for the field's response): 46 s on 16 vCPUs (Intel Xeon).", "Our DFT code, RPA@r²SCAN dielectric matrix at one q-point with its ground state (44 atoms, 2 k-points, 2,600 empty bands, 100 eV screening cutoff): 3.9 min on 16 vCPUs (Intel Xeon).", "Our DFT code, DD-RSH-CAM single point (44 atoms, 8 k-points): 3.9 min on 16 vCPUs (Intel Xeon).", "Our DFT code, DD-RSH-CAM's screened stand-in single point with band energies (44 atoms, 8 k-points, bands at 2 k-points): 7.2 min on 16 vCPUs (Intel Xeon).", "Our DFT code, r²SCAN single point (44 atoms, 18 k-points): 27 s on 4 vCPUs (Intel Xeon 6975P-C).", "Our DFT code, r²SCAN single point (44 atoms, 64 k-points): 20 s on 16 vCPUs (AMD EPYC).", "Our DFT code, r²SCAN single point with band energies, 4 runs (44 atoms): from 12 s (18 k-points, bands at 11 k-points) to 29 s (18 k-points, bands at 60 k-points) on 16 vCPUs, summing to 83 s.", "Our DFT code, HSE06 single point with band energies (44 atoms, 8 k-points, bands at 2 k-points): 2.2 min on 16 vCPUs (AMD EPYC).", "Our DFT code, r²SCAN DFPT Γ-point phonons, permittivity and Born charges with their ground state (44 atoms, 18 k-points, further k-points of its own for the field's response): 3.5 min on 16 vCPUs (Intel Xeon).", "pydefect, finite-size charge corrections, 20 runs: 2 to 3 s each on 4 vCPUs, summing to 50 s.", "Its runs, timed or not, include those on the perfect crystal, and the semilocal search for the defect's structures."]}}